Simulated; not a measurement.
{"formula": "GdBiTe3", "space_group": "R3m", "property": "band gap", "method": {"name": "HSE06, without phonons or spin–orbit coupling", "program": "dft", "known_error": "In our tests on 56 compounds of Tl, Pb or Bi, HSE06 without spin–orbit coupling missed the measured gap by 0.5 eV on average, and was usually too wide."}, "notes": ["Whether the gap is direct is judged in the zone of the magnetic cell, which is twice as large as the crystal's primitive cell and folds its bands.", "Spin–orbit coupling, which is left out, may narrow or close this gap.", "In our tests on 266 insulators with bismuth, it took 0.45 eV off the gap in the median, and up to 1.7.", "HSE06 with spin–orbit coupling isn't set up here for magnets.", "The remaining notes are on the crystal's structure and ground state.", "The ground state's two gaps alone don't show whether spin–orbit coupling has inverted the bands.", "r²SCAN+rVV10 can choose the wrong magnetic order, or give one to a crystal that really has none."], "values": {"band_gap_eV": 1.42, "gap_type": "direct", "least_direct_gap_eV": 1.42, "band_gap_with_spin_orbit_eV": null}, "structure": {"cell": {"a": 4.387, "c": 31.386}, "sites": [["Gd", "3a", 0, 0, 0], ["Bi", "3a", 0, 0, 0.2023], ["Te", "3a", 0, 0, 0.3855], ["Te", "3a", 0, 0, 0.6047], ["Te", "3a", 0, 0, 0.8157]], "relaxed_in": "r²SCAN+rVV10", "starting_structure": "a calculated one, made by putting other elements into a structure from the Materials Project or the Crystallography Open Database and relaxing it with the learned potential PET-OMat"}, "ground_state": {"method": "r²SCAN+rVV10", "program": "dft", "energy_above_hull_meV_per_atom": 30, "band_gap_eV": 1.24, "band_gap_with_spin_orbit_eV": 0.12, "magnetic_order": "antiferromagnetic"}, "run_times": {"this_property": ["HSE06 single point with band energies (10 atoms, 25 k-points, bands at 5 k-points, spin-polarised): 83 s on 16 vCPUs (Intel Xeon 6975P-C).", "PBEsol+U single point (10 atoms, 10 k-points, spin-polarised): 17 s on 4 vCPUs (Intel Xeon Platinum 8488C).", "HSE06 single point (10 atoms, 25 k-points, spin-polarised): 29 s on 16 vCPUs (Intel Xeon).", "Together these used 31 vCPU-minutes."]}}